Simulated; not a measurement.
{"formula": "Sc2W3O12", "space_group": "Pbcn", "property": "point defect", "of": {"defect": "V on Sc's site"}, "method": {"name": "HSE06 supercell at one k-point, with the atoms held where r²SCAN left them after a search in PBEsol, and corrected for its size", "program": "VASP 6.6.1, with our DFT code for the band gap and the permittivities, and pydefect 0.10.1 for the correction", "known_error": "Twelve levels of V to Ni in five semiconductors, none an oxide or halide, lay 0.2 eV too near the valence band on average and up to 0.75."}, "notes": ["Charges from +2 to −4 were calculated, in a supercell of 68 atoms whose images lie 9.6 Å apart. There, at one mean-value k-point, away from Γ, VASP relaxed 36 defect structures with PBEsol, and then, with r²SCAN, the best at each charge that the defect held. A relaxation stops, often at its first step in the second functional, once it is predicted to gain under 4 meV more in the first or 8 meV in the second, and that gain is counted. One that runs out of steps may have up to 50 meV left. The size correction (after Kumagai and Oba) uses a static permittivity of 7.2 to 7.7 by axis.", "VASP then ran HSE06 on six of the defect's structures and on the perfect cell, with the atoms held. Those are the states that were stable in r²SCAN or might become so, with any other spin that lay lowest in PBEsol but that neither of the two could hold, and the hybrid hasn't tested any other charge. The valence-band top is the perfect cell's highest level, moved by r²SCAN's step from its k-point to the true top, and the gap of 5.7 eV is HSE06's by our DFT code. These values leave out spin–orbit coupling, which hardly changes the ground state's gap.", "Where V has a partly filled d or f shell, its levels are less sure, since its structures and spins come from semilocal functionals, and a hybrid too can misplace such a shell.", "Only the nearest neighbours are listed, so longer bonds may be left out.", "In such a compound of W, HSE06's gap may be too wide as well as too narrow, and the levels' depths err with it.", "The remaining notes are on the crystal's structure and ground state.", "In a wide-gap oxide of Ti, V, Nb, Ta, Mo or W, the gap in r²SCAN is typically 0 to 15% below the measured edge of absorption, by our tests."], "caution": "Some of these results are doubtful; see the notes after them.", "structure": {"cell": {"a": 13.365, "b": 9.621, "c": 9.718}, "sites": [["Sc", "8d", 0.119, 0.2493, 0.0342], ["W", "4c", 0, 0.9755, 0.25], ["W", "8d", 0.1444, 0.3959, 0.3809], ["O", "8d", 0.0275, 0.3216, 0.4247], ["O", "8d", 0.0604, 0.1301, 0.8742], ["O", "8d", 0.0904, 0.0828, 0.1689], ["O", "8d", 0.1397, 0.4219, 0.9081], ["O", "8d", 0.1692, 0.3634, 0.2044], ["O", "8d", 0.2392, 0.3212, 0.4853]], "relaxed_in": "r²SCAN", "starting_structure": "a measured one from the Crystallography Open Database"}, "values": {"host_band_gap_eV": 5.75, "stable_charges": [2, 1, 0, -1], "transition_levels": [{"charges": "+2/+1", "above_valence_band_eV": 1.01, "below_conduction_band_eV": 4.74}, {"charges": "+1/0", "above_valence_band_eV": 2.36, "below_conduction_band_eV": 3.39}, {"charges": "0/-1", "above_valence_band_eV": 4.5, "below_conduction_band_eV": 1.24}]}, "ground_state": {"method": "r²SCAN", "program": "our DFT code", "energy_above_hull_meV_per_atom": 0, "magnetic_order": "none"}, "notes_on_the_results": {"notes": ["As the Fermi level rises through the gap, the defect's charge goes from +2 to +1, then 0, then −1. (+2/+1) lies 1.01 eV above the valence-band top and 4.74 eV below the conduction-band bottom. (+1/0) lies 2.36 eV above the valence-band top and 3.39 eV below the conduction-band bottom. (0/−1) lies 4.50 eV above the valence-band top and 1.24 eV below the conduction-band bottom.", "Counting from the valence-band top, the study from r²SCAN's energies, in the same gap, has (+2/+1) at 1.64 eV; (+1/0) at 2.73 eV; (0/−1) at 4.32 eV.", "At a charge of +2, it has 6 O at 1.82 to 1.94 Å, where Sc had 6 O at 2.07 to 2.12 Å. At a charge of +1, with one unpaired electron and 89% of the atoms' spin on one V, it has 6 O at 1.86 to 1.95 Å, where Sc had 6 O at 2.07 to 2.12 Å. At a charge of 0, with two unpaired electrons and 91% of the atoms' spin on one V, it has 6 O at 1.98 to 2.01 Å, where Sc had 6 O at 2.07 to 2.12 Å. At a charge of −1, with three unpaired electrons and 80% of the atoms' spin on one V, it has 6 O at 2.04 to 2.07 Å, where Sc had 6 O at 2.07 to 2.12 Å.", "In HSE06 some of the charge is in a band at a charge of −2 and −4, so those are left out.", "At a charge of +2, HSE06 leaves a force of 0.7 eV/Å, net of any in the perfect cell, on an atom, so that state might gain up to some tenths of an eV by relaxing."]}, "run_times": {"this_property": ["Our DFT code, r²SCAN single point (68 atoms, 8 k-points): 11 s on 16 vCPUs (AMD EPYC).", "Our DFT code, HSE06 single point with band energies (68 atoms, 4 k-points, bands at 3 k-points): 7.9 min on 32 vCPUs (Intel Xeon).", "Our DFT code, r²SCAN single point with band energies (68 atoms, 3×3×3 k-mesh, bands at 4 k-points): 22 s on 16 vCPUs (AMD EPYC).", "Our DFT code, r²SCAN DFPT Γ-point phonons, permittivity and Born charges with their ground state (68 atoms, 8 k-points, further k-points of its own for the field's response): 5.4 min on 16 vCPUs (AMD EPYC).", "pydefect, finite-size charge corrections, 41 runs: 2 to 3 s each on 4 vCPUs, summing to 87 s.", "Its runs, timed or not, include those on the perfect crystal, and the semilocal search for the defect's structures."]}}